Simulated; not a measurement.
{"material": "amorphous SiO₂/largely crystalline HfO₂ with an oxide layer of 75% Ba and 25% B", "family": "dipole layers between amorphous silica and largely crystalline hafnia", "design": {"dopant": "B", "codopant": "Ba", "share": 75}, "added_cations_1e14_per_cm2": {"B": 1.81, "Ba": 5.44}, "method": "Learned potentials made this structure. NEP89 quenched the two films, and PET-MAD relaxed them, and then, with every mass set to 25 u, melted the middle of the stack at 5000 K, held it at 3200 K for 4.5 ps, cooled it to 1400 K in 9 ps and then to 100 K, and relaxed it. r²SCAN at 500 eV (PAW, Γ point, dipole correction) then relaxed it for up to 12 steps, towards 0.12 eV/Å. Atoms tagged 0 stayed where the potentials put them, and those tagged 2 moved as one body. The undoped stacks' and crystalline oxides' values were calculated beforehand in the DFT code, with the same PAW files. A threshold shift is the vacuum step of a blank, which is the same stack with a layer of HfO₂, less this stack's.", "check_against_measurements": "This method missed its check: for six elements, differences between mean shifts were 0.32 V off, where 0.25 was allowed and predicting no change gives 0.44. That supports a large change's direction, and not its size. The other quantities are unchecked. No measured shift was compared for B. No measured shift was compared for Ba.", "limits": "There is no silicon channel, gate metal or fixed charge, and the layer was put at the interface by hand. The potentials have no explicit long-range electrostatics. PET-MAD's energies favour large dipoles more than r²SCAN's do, so it probably exaggerates differences between layers. The slab's free faces can set its gap. The melt's height is fixed by an assumed volume for each oxide, which the added thickness mostly repeats.", "note": "This is one small glass. Its step scatters from glass to glass by 0.6 to 1.2 V, depending on the layer, so only the mean of many is a prediction. A state's shares are as the DFT code divides it among the atoms, and another division would give other shares.", "zero_of_the_shifts": "The blank only adds HfO₂ to HfO₂, which should shift nothing, yet its vacuum step lies 0.26 ± 0.05 V from that of the stack with no layer, for an unknown cause. So the zero of these shifts is unsure by about that much, and those from the blank were mostly more negative than the measured ones.", "threshold_shift_of_all_cells_V": {"mean": -1.201, "standard_error": 0.093, "cells": 127, "mean_from_the_stack_with_no_layer": -0.94}, "r2SCAN": {"vacuum_step_hafnia_less_silica_eV": 0.626, "slab_gap_eV": 3.329, "highest_filled_state_shares": {"Si": 0.0, "O": 0.96, "Hf": 0.04, "Ba": 0.0, "B": 0.0}, "lowest_empty_state_shares": {"Si": 0.27, "O": 0.7, "Hf": 0.0, "Ba": 0.02, "B": 0.0}, "threshold_shift_V": -2.647, "largest_force_left_eV_per_angstrom": 0.029, "dopants": {"B": {"effective_coordination_number": 2.45, "oxygen_bond_angstrom": 1.315, "share_of_its_oxygens_on_Si": 0.2, "share_of_its_oxygens_on_Hf": 0.4}, "Ba": {"effective_coordination_number": 5.18, "oxygen_bond_angstrom": 2.667, "share_of_its_oxygens_on_Si": 0.29, "share_of_its_oxygens_on_Hf": 0.62}}, "Si_O_Si_bridges": 46, "oxygens_on_one_Si": 4, "O_O_bonds": 0}, "structure_from_the_learned_potentials": {"cell_angstrom": [10.5, 10.5, 29.0], "elements": "Si O O Si O O Si O O O O O O O O O O O Si Si O Si O O O O Si Si O O Si O O Si Si O Si O Si Si O O O O Si Si O O O O O O O Si Si O O O Si Si Si O O Si O O O Si O O O Si O Hf Hf O Hf O O O Hf O O Hf O O O O O O Hf Hf Hf O O O O Hf O Hf Hf O O Hf Hf O O Hf O Hf Hf O Hf O Hf O Hf O O O O O Hf O O Hf O O O Hf O O O O O O O O O O O Hf O Hf Ba O Ba Ba O O O O B Ba Ba O B O O Ba O", "tags": "11011001011100100110111101100100010001010000011110010010001101101000101011122212211221222112121122221112122112222112111122112212112121122122111211111111111111111", "positions_angstrom": [[4.26, 9.995, 11.18], [3.466, 6.687, 9.624], [6.627, 9.704, 5.206], [9.518, 0.951, 10.794], [7.104, 9.207, 12.876], [6.718, 4.893, 7.4], [4.509, 2.993, 8.114], [5.866, 2.986, 9.029], [7.6, 8.615, 7.498], [0.351, 0.781, 11.764], [5.978, 7.314, 9.475], [7.345, 9.254, 10.179], [5.556, 5.339, 5.063], [1.045, 4.351, 5.724], [4.171, 9.747, 9.605], [8.348, 3.036, 8.064], [1.243, 9.675, 5.337], [7.803, 4.728, 9.906], [0.013, 7.695, 11.88], [0.204, 8.68, 6.114], [4.394, 8.419, 11.582], [7.076, 10.093, 11.536], [6.134, 8.97, 18.661], [9.622, 6.334, 11.55], [4.457, 6.346, 7.183], [8.161, 0.804, 11.62], [4.77, 7.071, 10.577], [7.862, 9.688, 6.283], [9.864, 2.401, 6.027], [10.465, 4.836, 9.743], [4.021, 10.445, 8.223], [7.293, 3.114, 5.615], [2.915, 6.08, 5.09], [0.419, 3.28, 9.579], [3.371, 5.82, 8.246], [4.822, 3.277, 6.534], [7.117, 3.914, 8.644], [1.56, 0.07, 9.574], [1.555, 5.878, 5.98], [9.098, 5.722, 10.104], [3.652, 4.265, 8.663], [3.831, 10.454, 5.103], [1.917, 5.953, 7.561], [3.85, 1.557, 8.312], [6.113, 4.17, 6.062], [1.718, 1.008, 10.892], [8.646, 7.047, 9.254], [0.497, 8.316, 10.433], [5.609, 0.291, 11.522], [1.891, 1.73, 5.956], [5.171, 9.845, 7.241], [1.693, 2.641, 10.514], [8.015, 0.734, 6.772], [0.844, 2.901, 6.46], [8.417, 8.9, 13.899], [9.223, 9.119, 5.605], [2.683, 10.059, 7.388], [0.941, 3.118, 8.074], [0.378, 9.456, 9.256], [7.367, 8.074, 9.045], [2.395, 0.167, 5.901], [1.346, 7.367, 12.814], [8.782, 10.176, 14.774], [8.362, 2.306, 6.593], [3.044, 0.484, 11.668], [4.749, 7.971, 5.184], [0.517, 7.113, 5.722], [4.431, 6.442, 5.569], [9.571, 10.37, 9.581], [0.293, 8.938, 7.721], [9.677, 2.421, 10.154], [5.069, 9.499, 5.642], [10.446, 7.337, 20.323], [5.703, 2.041, 19.75], [0.358, 9.139, 19.568], [3.628, 9.108, 22.117], [4.746, 7.36, 22.406], [6.111, 0.357, 23.879], [3.441, 7.37, 17.925], [3.627, 5.614, 22.118], [4.743, 0.359, 22.404], [8.927, 5.538, 18.468], [9.005, 9.247, 18.746], [7.409, 9.102, 23.507], [3.628, 2.111, 22.116], [5.963, 5.539, 18.615], [8.879, 5.606, 22.118], [6.155, 2.103, 21.92], [8.553, 0.353, 23.929], [10.373, 3.612, 20.176], [7.477, 5.49, 19.815], [2.16, 9.107, 23.511], [0.346, 5.951, 18.763], [3.304, 3.861, 23.93], [2.909, 8.222, 14.57], [4.314, 3.694, 20.252], [8.553, 3.851, 23.928], [4.743, 3.862, 22.404], [8.558, 7.355, 23.935], [7.406, 2.102, 23.505], [2.167, 8.553, 16.684], [0.915, 5.148, 17.001], [3.992, 9.759, 17.109], [2.158, 2.109, 23.506], [2.402, 4.328, 15.857], [0.862, 3.86, 23.88], [8.88, 9.102, 22.117], [4.182, 8.987, 19.137], [5.028, 1.827, 17.887], [9.997, 7.354, 22.409], [9.993, 3.854, 22.405], [0.909, 9.098, 21.927], [7.408, 5.604, 23.507], [3.857, 5.033, 14.653], [7.509, 9.161, 20.01], [3.31, 7.362, 23.937], [1.956, 3.217, 20.302], [7.394, 3.376, 19.77], [2.665, 2.35, 15.999], [4.682, 0.344, 20.27], [6.156, 9.101, 21.923], [6.116, 7.355, 23.88], [3.011, 1.032, 17.423], [0.718, 7.783, 17.934], [6.112, 3.858, 23.878], [2.158, 5.61, 23.51], [2.059, 5.085, 19.567], [0.905, 2.103, 21.922], [10.112, 0.478, 20.314], [9.024, 2.058, 19.442], [6.156, 5.605, 21.922], [2.244, 9.697, 19.034], [0.906, 5.603, 21.924], [2.044, 2.028, 18.873], [1.508, 10.409, 16.536], [3.304, 0.361, 23.929], [8.878, 2.102, 22.114], [7.673, 7.295, 20.495], [0.866, 7.354, 23.885], [0.862, 0.359, 23.88], [7.365, 0.81, 19.692], [3.987, 5.704, 19.044], [4.443, 7.353, 20.302], [9.994, 0.354, 22.405], [9.599, 5.67, 15.266], [9.598, 8.677, 12.741], [5.249, 7.209, 14.011], [7.166, 10.47, 16.818], [7.9, 7.597, 14.677], [8.304, 3.355, 14.344], [1.097, 4.199, 14.324], [4.982, 5.978, 11.697], [7.384, 2.494, 14.436], [10.499, 1.575, 15.288], [2.653, 4.756, 12.404], [0.784, 7.687, 15.178], [1.679, 7.783, 14.176], [6.41, 1.774, 14.767], [3.72, 4.633, 17.417], [5.813, 3.912, 16.514], [9.054, 1.905, 17.543]]}, "structure_after_r2SCAN": {"cell_angstrom": [10.5, 10.5, 29.0], "elements": "Si O O Si O O Si O O O O O O O O O O O Si Si O Si O O O O Si Si O O Si O O Si Si O Si O Si Si O O O O Si Si O O O O O O O Si Si O O O Si Si Si O O Si O O O Si O O O Si O Hf Hf O Hf O O O Hf O O Hf O O O O O O Hf Hf Hf O O O O Hf O Hf Hf O O Hf Hf O O Hf O Hf Hf O Hf O Hf O Hf O O O O O Hf O O Hf O O O Hf O O O O O O O O O O O Hf O Hf Ba O Ba Ba O O O O B Ba Ba O B O O Ba O", "tags": "11011001011100100110111101100100010001010000011110010010001101101000101011122212211221222112121122221112122112222112111122112212112121122122111211111111111111111", "positions_angstrom": [[4.24, 9.939, 11.212], [3.462, 6.666, 9.621], [6.627, 9.704, 5.206], [9.497, 0.849, 10.82], [7.176, 8.959, 12.729], [6.718, 4.893, 7.4], [4.509, 2.993, 8.114], [5.868, 2.976, 9.012], [7.6, 8.615, 7.498], [0.33, 0.73, 11.788], [5.943, 7.311, 9.397], [7.251, 9.292, 10.091], [5.556, 5.339, 5.063], [1.045, 4.351, 5.724], [4.192, 9.79, 9.617], [8.348, 3.036, 8.064], [1.243, 9.675, 5.337], [7.748, 4.697, 9.923], [0.093, 7.507, 11.731], [0.204, 8.68, 6.114], [4.358, 8.355, 11.543], [7.048, 10.007, 11.531], [6.167, 8.381, 18.227], [9.586, 6.216, 11.509], [4.457, 6.346, 7.183], [8.126, 0.726, 11.622], [4.79, 7.054, 10.549], [7.862, 9.688, 6.283], [9.864, 2.401, 6.027], [10.382, 4.748, 9.68], [4.021, 10.445, 8.223], [7.293, 3.114, 5.615], [2.915, 6.08, 5.09], [0.374, 3.202, 9.573], [3.371, 5.82, 8.246], [4.822, 3.277, 6.534], [7.117, 3.914, 8.644], [1.543, -0.005, 9.6], [1.555, 5.878, 5.98], [9.054, 5.668, 10.074], [3.652, 4.265, 8.663], [3.831, 10.454, 5.103], [1.917, 5.953, 7.561], [3.85, 1.557, 8.312], [6.113, 4.17, 6.062], [1.69, 0.946, 10.91], [8.599, 7.011, 9.244], [0.571, 8.103, 10.277], [5.585, 0.203, 11.622], [1.891, 1.73, 5.956], [5.171, 9.845, 7.241], [1.662, 2.558, 10.473], [8.015, 0.734, 6.772], [0.844, 2.901, 6.46], [8.532, 8.616, 13.692], [9.223, 9.119, 5.605], [2.683, 10.059, 7.388], [0.941, 3.118, 8.074], [0.391, 9.364, 9.272], [7.34, 8.066, 9.03], [2.395, 0.167, 5.901], [1.445, 7.079, 12.539], [8.858, 9.877, 14.583], [8.362, 2.306, 6.593], [3.008, 0.417, 11.688], [4.749, 7.971, 5.184], [0.517, 7.113, 5.722], [4.431, 6.442, 5.569], [9.567, 10.21, 9.664], [0.293, 8.938, 7.721], [9.656, 2.286, 10.098], [5.069, 9.499, 5.642], [10.425, 6.736, 19.893], [5.743, 1.504, 19.322], [0.353, 8.537, 19.155], [3.626, 8.538, 21.667], [4.744, 6.79, 21.956], [6.109, -0.213, 23.428], [3.528, 6.812, 17.466], [3.625, 5.044, 21.668], [4.742, -0.211, 21.953], [8.948, 4.964, 18.024], [9.019, 8.657, 18.318], [7.407, 8.532, 23.057], [3.626, 1.541, 21.666], [6.014, 5.033, 18.215], [8.877, 5.036, 21.668], [6.153, 1.533, 21.47], [8.552, -0.217, 23.479], [10.414, 3.068, 19.718], [7.524, 4.943, 19.407], [2.159, 8.537, 23.061], [0.373, 5.334, 18.391], [3.302, 3.291, 23.48], [2.986, 7.759, 14.329], [4.339, 3.114, 19.818], [8.551, 3.281, 23.478], [4.741, 3.292, 21.954], [8.556, 6.785, 23.485], [7.404, 1.532, 23.054], [2.185, 8.083, 16.409], [1.006, 4.563, 16.617], [4.07, 9.272, 16.736], [2.156, 1.539, 23.056], [2.55, 3.867, 15.468], [0.86, 3.289, 23.43], [8.878, 8.532, 21.667], [4.229, 8.454, 18.743], [5.154, 1.34, 17.424], [9.996, 6.784, 21.959], [9.992, 3.284, 21.954], [0.907, 8.528, 21.477], [7.407, 5.034, 23.057], [4.066, 4.65, 14.369], [7.526, 8.584, 19.584], [3.308, 6.791, 23.487], [2.024, 2.639, 19.876], [7.415, 2.823, 19.363], [2.79, 1.881, 15.487], [4.689, -0.206, 19.802], [6.155, 8.531, 21.473], [6.114, 6.785, 23.43], [3.145, 0.585, 16.933], [0.734, 7.17, 17.55], [6.11, 3.288, 23.428], [2.156, 5.04, 23.06], [2.118, 4.506, 19.154], [0.903, 1.533, 21.472], [10.127, -0.09, 19.868], [9.049, 1.517, 19.056], [6.154, 5.034, 21.472], [2.244, 9.024, 18.56], [0.904, 5.033, 21.474], [2.146, 1.483, 18.421], [1.607, 9.974, 16.148], [3.302, -0.21, 23.478], [8.876, 1.532, 21.664], [7.699, 6.735, 20.109], [0.865, 6.784, 23.435], [0.861, -0.211, 23.429], [7.39, 0.249, 19.256], [4.023, 5.166, 18.626], [4.455, 6.804, 19.872], [9.992, -0.217, 21.955], [9.717, 5.236, 14.924], [9.731, 8.574, 12.532], [5.373, 6.913, 14.038], [7.187, 10.045, 16.508], [8.075, 7.251, 14.38], [8.523, 2.873, 13.931], [1.288, 3.922, 13.892], [5.118, 5.93, 11.598], [7.565, 2.053, 14.025], [10.604, 1.189, 15.014], [2.902, 4.562, 12.124], [0.799, 7.322, 14.858], [1.747, 7.403, 13.913], [6.55, 1.389, 14.346], [3.83, 4.01, 17.048], [5.989, 3.46, 16.136], [9.069, 1.419, 17.163]]}, "run_times": ["melt and quench of 2 cells with the learned potential PET-MAD, 64 runs (161 atoms): 2,412 to 5,776 s each on 4 vCPUs (AMD EPYC, Intel Xeon).", "r²SCAN relaxation, 127 runs (161 atoms): 145 to 1,361 s each on 16 vCPUs (AMD EPYC, Intel Xeon).", "HSE06 single point, 4 runs (161 atoms): 415 to 1,049 s each on 16 vCPUs (AMD EPYC, Intel Xeon)."]}